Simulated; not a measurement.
{"formula": "Rh5Zn4In", "space_group": "P4/mmm", "property": "plasma frequency and Fermi velocity", "method": {"name": "r²SCAN", "program": "The DFT code and BoltzTraP2 26.3.1", "known_error": "In our tests on 28 metals, its plasma frequencies missed the measured ones by 13% in the median and were mostly too high, most of all in the magnets Fe and FeSn, at 1.7 and 2.6 times the measured."}, "notes": ["BoltzTraP2 interpolated the bands from 904 irreducible k-points. The sums over the Fermi surface are at 300 K, without spin–orbit coupling. The plasma frequency is Drude's, unscreened. All electrons are taken to have one mean free path λ, which isn't calculated. Correlations that make electrons heavier are left out."], "structure": {"cell": {"a": 3.036, "c": 15.096}, "sites": [["Rh", "1a", 0, 0, 0], ["Rh", "2g", 0, 0, 0.1937], ["Rh", "2g", 0, 0, 0.3883], ["Zn", "2h", 0.5, 0.5, 0.0966], ["Zn", "2h", 0.5, 0.5, 0.2893], ["In", "1d", 0.5, 0.5, 0.5]], "relaxed_in": "r²SCAN", "starting_structure": "a calculated one from the Alexandria database"}, "values": {"plasma_frequency_eV": 6.16, "rms_fermi_velocity_1e5_m_per_s": 7.2, "resistivity_times_mean_free_path_1e-16_ohm_m2": 9.78, "lowest_plasma_frequency_eV": 5.26, "highest_plasma_frequency_eV": 6.56, "resistivity_times_mean_free_path_along_best_axis_1e-16_ohm_m2": 8.5, "resistivity_times_mean_free_path_along_worst_axis_1e-16_ohm_m2": 14.0}, "ground_state": {"method": "r²SCAN", "program": "dft", "energy_above_hull_meV_per_atom": 6, "magnetic_order": "none"}, "notes_on_the_results": {"notes": ["The plasma frequency is 6.56 eV in the ab plane and 5.26 along c, with a root mean square of 6.16. On their own k-mesh, these sums have 0.39 states per eV and atom at the Fermi level.", "The resistivity times λ is 8.50 × 10⁻¹⁶ Ω m² in the ab plane and 14.0 along c, with a harmonic mean of 9.78."]}, "run_times": {"this_property": ["r²SCAN single point with band energies (10 atoms, 324 k-points, bands at 63 k-points): 17 s on 4 vCPUs (AMD EPYC).", "r²SCAN single point with band energies, 6 runs (10 atoms, 324 k-points): from 9 s (bands at 144 k-points) to 18 s (bands at 904 k-points) on 16 vCPUs (AMD EPYC), summing to 94 s.", "BoltzTraP2, band interpolation and Boltzmann transport, 4 runs (10 atoms, 12 bands): from 15 s (63 irreducible k-points) to 20 s (904 irreducible k-points) on 4 vCPUs (AMD EPYC), summing to 66 s.", "Together these used 31 vCPU-minutes."]}}